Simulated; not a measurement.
{"material": "amorphous Ge₃₄As₂₉Se₃₇", "nominal_atomic_percent": {"As": 29.0, "Ge": 34.0, "Se": 37.0}, "how_its_cells_were_made": "A learned potential (a NEP) cooled 6 melts of about 100 atoms (starting temperature 1200 K) at 0.7 K/ps, under 0.3 GPa, and another, PET-MAD, annealed them. VASP, in r²SCAN+rVV10 without spin, then relaxed each glass's atoms and volume at 0 K. The melts were cooled under a load, which was chosen to bring six trial glasses near their measured densities. So fast a quench leaves more disorder than a real glass has, and the composition may really crystallise or unmix.", "cell": "Number 6 of 6. One cell's values scatter about the glass's.", "atoms_in_the_cell": {"As": 30, "Ge": 35, "Se": 38}, "structure": {"method": "A learned potential's quench, last relaxed in r²SCAN+rVV10 by our DFT code.", "cubic_cell_side_angstrom": 14.073, "positions_angstrom": {"As": [[0.65, 3.28, 7.41], [3.05, 3.41, 7.86], [6.18, 3.23, 9.89], [9.47, 9.86, 12.39], [1.29, 8.77, 9.55], [0.44, 10.85, 6.59], [1.25, 13.77, 5.22], [6.78, 7.09, 8.97], [3.82, 2.57, 3.65], [9.02, 9.11, 6.86], [0.93, 7.19, 7.66], [7.41, 9.19, 13.63], [12.34, 7.47, 10.14], [11.84, 13.52, 6.3], [1.3, 8.72, 5.75], [4.13, 1.11, 13.68], [10.77, 10.56, 5.85], [6.12, 2.97, 2.87], [0.79, 7.26, 2.55], [10.72, 6.38, 1.99], [11.92, 1.68, 5.35], [2.14, 10.66, 8.32], [12.58, 7.57, 7.69], [7.86, 4.88, 9.21], [13.45, 7.74, 4.5], [6.55, 7.16, 12.47], [12.24, 9.88, 3.97], [11.28, 5.11, 3.98], [11.62, 1.21, 2.91], [8.35, 5.77, 13.39]], "Ge": [[9.36, 2.15, 2.58], [2.48, 12.4, 10.31], [1.98, 9.36, 1.83], [0.28, 1.98, 5.36], [9.18, 13.66, 6.41], [0.66, 2.37, 11.57], [10.64, 8.76, 2.46], [5.88, 10.66, 12.37], [11.21, 9.57, 0.13], [2.32, 11.14, 3.79], [3.6, 0.31, 4.56], [4.65, 6.94, 14.05], [5.12, 6.44, 3.49], [10.84, 2.41, 7.78], [2.07, 13.22, 1.13], [12.96, 6.58, 1.12], [7.58, 9.67, 4.96], [10.76, 12.92, 9.74], [3.69, 1.05, 8.05], [2.02, 9.89, 13.44], [12.45, 10.03, 7.58], [13.92, 10.72, 12.13], [12.52, 5.04, 10.0], [3.3, 2.18, 11.59], [7.52, 3.44, 13.39], [7.22, 11.22, 1.94], [5.4, 3.01, 0.53], [0.27, 1.52, 9.17], [12.59, 3.49, 2.6], [4.05, 3.97, 5.67], [6.87, 6.61, 6.58], [9.09, 12.18, 13.09], [9.26, 5.44, 11.11], [3.63, 8.34, 10.24], [12.17, 0.48, 8.49]], "Se": [[4.44, 6.59, 8.87], [9.14, 4.01, 4.05], [8.65, 1.9, 7.38], [10.6, 13.67, 12.01], [5.32, 10.04, 10.12], [12.76, 11.35, 0.21], [8.83, 12.37, 8.51], [9.95, 7.51, 10.11], [0.72, 4.7, 10.54], [5.59, 8.3, 5.38], [8.23, 8.87, 2.75], [13.26, 4.29, 0.46], [3.86, 4.89, 0.89], [3.98, 11.36, 13.58], [9.16, 6.87, 5.95], [7.73, 2.15, 11.4], [2.83, 7.66, 12.58], [0.56, 13.05, 11.72], [12.57, 7.79, 13.21], [12.01, 10.85, 9.8], [7.35, 0.9, 2.91], [6.95, 12.77, 12.2], [7.1, 11.86, 4.43], [4.39, 8.41, 1.93], [0.47, 12.82, 3.1], [4.58, 0.58, 10.21], [1.66, 13.81, 8.28], [9.34, 12.42, 1.38], [11.08, 3.95, 11.5], [9.57, 2.53, 0.24], [6.39, 4.31, 6.1], [5.03, 13.96, 6.47], [0.66, 3.52, 3.6], [4.05, 12.83, 2.76], [2.15, 1.58, 0.89], [11.49, 4.66, 7.81], [3.11, 5.99, 4.87], [4.66, 4.24, 11.44]]}}, "density": {"method": "The volume that VASP's r²SCAN+rVV10 gave after the learned potential's quench.", "known_error": "It was about 4% under the measured density in 32 chalcogenide glasses and films.", "g_per_cm3": 4.64}, "thermal_conductivity": {"method": "Calculated by the harmonic theory of Allen and Feldman, in r²SCAN+rVV10 without spin, by our plane-wave PAW DFT code. That relaxed the cell's atoms again at its volume, to 0.003 eV/Å, and found its force constants by perturbation theory, at 300 eV and Γ. They were interpolated to 4×4×4 wavevectors, with the long-ranged forces of the Born charges. A mode's diffusivity sums its couplings to the others by the heat flux, and we gave that sum's delta function a Gaussian's standard deviation of 0.44 meV, which is four spacings of the lower half of the modes. The modes have Bose–Einstein statistics, and the structure is frozen at every temperature. Anharmonicity, the long free paths of sound waves, any electrons' heat and a film's interfaces are left out.", "known_error": "It usually reads low, and it failed its check on changes. For about 35 chalcogenide glasses and films at room temperature, it gave a median of about 0.75 of the measured value, and 0.6 to 1.15 for eight in ten. Most bulk selenides read about 0.7, as did Ge₂Sb₂Te₅, the best-measured film, while one laboratory's films and two Te-rich glasses mostly read high. It followed the changes among bulk Ge–Ga–Se glasses, but among like tellurides it did worse than assuming none. Other temperatures are unchecked, and many such glasses soften or crystallise below 600 K.", "at_300_k_w_per_m_k": 0.182, "along_x_y_and_z_at_300_k_w_per_m_k": [0.177, 0.165, 0.205], "by_temperature_w_per_m_k": {"100 K": 0.161, "150 K": 0.173, "200 K": 0.178, "250 K": 0.181, "300 K": 0.182, "400 K": 0.184, "500 K": 0.185, "600 K": 0.185}}, "dielectric_response": {"method": "Perturbation theory in r²SCAN+rVV10 by our DFT code, on one shifted k-point, with the ions' part from the harmonic modes at Γ. One soft mode can dominate that part in a cell.", "known_error": "These weren't checked against measurements, and defect levels in a quenched cell's gap can inflate them. In 99 chalcogenide cells the electronic constant was a median 6% above that of a method in VASP, and the static one 9%. In this cell, the program warned that the k-points may be too few for this response.", "electronic_dielectric_constant": 10.2, "static_dielectric_constant": 13.7, "mean_born_charges_e": {"As": -0.13, "Ge": 1.93, "Se": -1.68}}, "run_times": ["r²SCAN+rVV10 relaxation, perturbation theory with a field and Allen–Feldman sums in our DFT code (103 atoms): 1,019 s on 16 vCPUs (AMD EPYC)."]}